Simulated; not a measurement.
{"formula": "CsBe2VF8", "space_group": "R-3", "property": "refractive index and optical absorption", "method": {"name": "r²SCAN+U by independent particles, moved to HSE06's gap, without excitons, local fields, phonons or spin–orbit coupling", "program": "dft", "known_error": "We have no test on magnets, and in our tests on 54 other crystals with direct gaps over 1.2 eV, it missed the refractive index measured below the gap by 3% on average."}, "notes": ["In a magnet one shift for all transitions is crude, and those within an ion's own shell, which colour many such crystals, are missing.", "The onsets share the error of HSE06's gap. In our tests on 44 magnetic insulators of 3d metals, HSE06 missed the measured gap, mostly an edge of absorption, by 0.7 eV on average, and was usually too wide.", "Coordinates of k are in the reciprocal axes of the conventional cell.", "The remaining notes are on the crystal's structure and ground state.", "In our tests on five chlorides and bromides, the gap in r²SCAN with a U was up to 1.5 eV too narrow. We have tested no fluoride, whose gap may be several eV too narrow.", "r²SCAN+U can choose the wrong magnetic order, or give one to a crystal that really has none."], "caution": "The crystal's structure or ground state is in some doubt; see the notes after the results.", "structure": {"cell": {"a": 4.906, "c": 25.697}, "sites": [["Cs", "3a", 0, 0, 0], ["Be", "6c", 0, 0, 0.2328], ["V", "3b", 0, 0, 0.5], ["F", "6c", 0, 0, 0.2907], ["F", "18f", 0.0139, 0.3921, 0.8775]], "relaxed_in": "r²SCAN+U (U = 1 eV on V)", "starting_structure": "a calculated one from the Alexandria database"}, "values": {"refractive_index_at_long_wavelengths": 1.42, "electronic_permittivity": 2.01, "refractive_index_at_589_nm": 1.43, "birefringence_at_long_wavelengths": 0.001, "birefringence_at_589_nm": 0.001, "abbe_number": 84, "onset_of_direct_absorption_at_1_per_μm_eV": 6.15, "onset_above_band_gap_eV": 2.34, "onset_of_direct_absorption_at_10_per_μm_eV": 7.44, "direct_absorption_at_589_nm_per_μm": 0, "efficiency_of_an_ideal_solar_cell_0.5_μm_thick_by_direct_absorption_percent": 0.0}, "ground_state": {"method": "r²SCAN+U", "program": "dft", "energy_above_hull_meV_per_atom": 5, "magnetic_order": "ferromagnetic", "kind_of_order_is_decided_in_this_method": false}, "notes_on_the_results": {"notes": ["Every transition is moved up by 1.85 eV, which makes the least direct gap 3.82 eV, as in HSE06. That is also its band gap, to within 0.02 eV.", "The transition across r²SCAN+U's least direct gap, at the zone-boundary point k = (0.5, 0, 0.5), is forbidden or nearly so: its Kane energy 2|p|²/m is under 0.01 eV. No transition at that point up to 3.0 eV higher has a mean Kane energy of 1 eV.", "Direct absorption that is under 1 per μm, but can still matter in a thick piece, begins at the least direct gap of 3.82 eV.", "The polarisations' onsets lie close together: their spread, from where one reaches 1 per μm to where all do, is 0.05 eV.", "Up to 11 eV, the mean ε₂, smoothed by 0.1 eV, has 5 peaks, of which the lowest in energy and the most prominent are 0.12 at 6.3 eV, 0.42 at 7.5 eV, 0.57 at 8.7 eV and 1.1 at 10.7 eV.", "The remaining notes are on the crystal's structure and ground state.", "The magnetic order is undecided, since the lowest states are too close to rank with confidence."]}, "run_times": {"this_property": ["HSE06 single point with band energies (12 atoms, 49 k-points, bands at 3 k-points, spin-polarised): 43 s on 16 vCPUs (Intel Xeon).", "r²SCAN+U single point with independent-particle optics (12 atoms, 256 k-points, 85 bands, k·p interpolation between the k-points, spin-polarised): 24 s on 16 vCPUs (Intel Xeon).", "r²SCAN+U single point with independent-particle optics (12 atoms, 256 k-points, 1 k-point for the optics, 23 empty bands, spin-polarised): 16 s on 16 vCPUs (Intel Xeon).", "Together these used 22 vCPU-minutes."]}}